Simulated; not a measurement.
{"formula": "BaSr3Ni", "space_group": "Pmn2_1", "property": "Bader charges", "method": {"name": "r²SCAN+rVV10, with Bader's analysis of the density", "program": "our DFT code", "known_error": "In our tests on over 100 crystals, our DFT code's and VASP's mean charges of an element differed by 0.01 e in the median, and by about 0.3 e at most, in perchlorates, where our DFT code's match a calculation with all the electrons."}, "notes": ["Sites are numbered by element in the order of the structure's list, and are given only where an element's atoms differ by 0.05 e or more.", "A Bader charge is not an oxidation state: in a salt it's usually smaller, and in an alloy it also counts how the atoms share the space.", "Our own script averages the atoms' charges, and gives any maximum of the density on a bond between two like atoms of a non-metal or metalloid to those atoms."], "caution": "Some of these results are doubtful; see the notes after them.", "values": {"mean_charges_e": null}, "structure": {"cell": {"a": 8.553, "b": 7.414, "c": 7.104}, "sites": [["Ba", "2a", 0, 0.1733, 0], ["Sr", "2a", 0, 0.8175, 0.4784], ["Sr", "4b", 0.2496, 0.3419, 0.4877], ["Ni", "2a", 0, 0.4976, 0.2352]], "relaxed_in": "r²SCAN+rVV10", "starting_structure": "a calculated one from the Alexandria database"}, "ground_state": {"method": "r²SCAN+rVV10", "program": "our DFT code", "energy_above_hull_meV_per_atom": 56, "magnetic_order": "ferromagnetic"}, "notes_on_the_results": {"notes": ["A run for this analysis departs from the ground state's: a moment differs by 0.36 μB. So one of the two isn't converged, or they are in different states. For that reason its figures, which follow, don't count as the crystal's values.", "Bader charges, in e, as each element's mean: Ba +0.61, Sr +0.60 and Ni −2.42.", "Where an element's atoms differ, their charges by site are: Sr1 +0.18 and Sr2 +0.81.", "The atoms' regions have mean volumes, in Å³, of: Ba 46.4, Sr 41.6 and Ni 54.0.", "The remaining notes are on the crystal's structure and ground state.", "DFT often gives a metal weak moments that the real one lacks, so this one's may not be real."]}, "run_times": {"this_property": ["Our DFT code, r²SCAN+rVV10 single point with Bader charges, 2 runs (10 atoms, 200 k-points, spin-polarised): 3.8 to 8.5 min each on 16 vCPUs (Intel Xeon)."]}}